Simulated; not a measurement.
{"formula": "CsAuPaS3", "space_group": "Cmcm", "property": "band gap", "method": {"name": "HSE06, without phonons or spin–orbit coupling", "program": "dft", "known_error": "We have no test on such magnets, and in our tests on four magnetic dioxides of actinides HSE06 missed the measured gap by 0.3 eV on average."}, "notes": ["Whether the gap is direct is judged in the zone of the magnetic cell, which is twice as large as the crystal's primitive cell and folds its bands.", "Spin–orbit coupling, which is left out, splits a partly filled f shell, and may change this gap markedly.", "The remaining notes are on the crystal's structure and ground state.", "Few compounds of Pa have been made, so a missing competing phase is likelier than usual.", "A partly filled 5f shell has several states in r²SCAN, and a calculation can end in one that is up to 0.1 eV per atom above the lowest, with another gap and another ranking of the magnetic orders.", "r²SCAN puts the filled 5f levels of protactinium too high and the empty ones too low, so the real gap may be much wider than r²SCAN's.", "r²SCAN+rVV10 can choose the wrong magnetic order, or give one to a crystal that really has none."], "caution": "The crystal's structure or ground state is in some doubt; see the notes after the results.", "structure": {"cell": {"a": 4.13, "b": 15.243, "c": 10.483}, "sites": [["Cs", "4c", 0, 0.2598, 0.25], ["Au", "4c", 0, 0.5543, 0.25], ["Pa", "4a", 0, 0, 0], ["S", "4c", 0, 0.9448, 0.25], ["S", "8f", 0, 0.3809, 0.5393]], "relaxed_in": "r²SCAN+rVV10", "starting_structure": "a guess, made by putting other elements into a known structure and scaling its cell"}, "values": {"band_gap_eV": 2.44, "gap_type": "direct", "least_direct_gap_eV": 2.44, "band_gap_with_spin_orbit_eV": null}, "ground_state": {"method": "r²SCAN+rVV10", "program": "dft", "energy_above_hull_meV_per_atom": 114, "band_gap_eV": 0.76, "band_gap_with_spin_orbit_eV": 0.58, "magnetic_order": "antiferromagnetic", "kind_of_order_is_decided_in_this_method": false}, "notes_on_the_results": {"notes": ["HSE06 was started in more than one way, since it can stay in whichever state of an open shell it begins with.", "The run that is given began from a filling of the orbitals that a search in PBEsol+U had found, with a U on the d or f orbitals in its semilocal first stage alone.", "It ends 0.3 meV per atom below the state that HSE06 reaches from r²SCAN+rVV10's moments alone, on the same structure.", "Another state of the electrons lies only 0.3 meV per atom above this one in HSE06, and has other magnetic moments and a gap of about 2.3 eV, so the result hangs on a very small difference in energy.", "HSE06 with spin–orbit coupling isn't set up here for magnets. The change that the coupling makes in r²SCAN+rVV10 would leave a gap of 2.26 eV, but what it does to this partly filled shell there needn't hold in HSE06.", "The remaining notes are on the crystal's structure and ground state.", "The ground state's moments on protactinium are the spins alone, without the orbital moments that spin–orbit coupling brings. The real moments on protactinium, and their order, may be quite different, or they may vanish.", "The magnetic order is undecided, since the states that were compared may fill their orbitals differently."]}, "run_times": {"this_property": ["HSE06 single point with band energies, 2 runs (24 atoms, 12 k-points, bands at 9 k-points, spin-polarised): 18 to 32 min each on 32 vCPUs (Intel Xeon).", "PBEsol+U single point, 2 runs (24 atoms, 4 k-points, spin-polarised): 27 s to 5.0 min each on 4 vCPUs (Intel Xeon).", "PBEsol+U search for the lowest filling of the orbitals (24 atoms, 4 k-points, spin-polarised, light settings): 6.4 min on 4 vCPUs (Intel Xeon).", "Together these used 27 vCPU-hours."]}}